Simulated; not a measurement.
{"formula": "Pt", "space_group": "Fm-3m", "property": "surface energy and work function", "of": {"face": "(1 1 0)", "termination": "half a plane of Pt, with Pt at 1.39 Å beneath it as cut"}, "method": {"name": "r²SCAN on a slab", "program": "dft", "known_error": "In our r²SCAN tests, work functions were 0.2 eV too low on average and up to 0.7 (37 faces of 16 crystals), and five elements' mean surface energies within 21% of measurement; compounds' are untested."}, "notes": ["The surface stress is rough: in our test on one face of a metal, it went from 0.8 to 1.9 N/m with the mesh and the thickness.", "The cut leaves half of one plane on each side, and a face that ends in a whole plane can have very different values. The measurements needn't be of this ending.", "The cut breaks 54.7 Pt–Pt (2.79 Å) bonds per nm², for the two new faces together.", "The slab is bare and stoichiometric. A learned potential (PET-OMat) chose its cut and starting positions, from which r²SCAN relaxed it. A reconstruction may have been missed, and no other thickness was tried.", "The values leave out spin–orbit coupling."], "caution": "The crystal's structure or ground state is in some doubt; see the notes after the results.", "structure": {"cell": {"a": 3.94}, "sites": [["Pt", "4a", 0, 0, 0]], "relaxed_in": "r²SCAN", "starting_structure": "a measured one from the Crystallography Open Database", "slab": {"atoms": 22, "thickness_A": 15.3, "surface_cell": {"a": 2.79, "b": 7.88, "gamma": 90.0}}}, "values": {"surface_energy_J_per_m2": 1.9, "work_function_eV": 5.47, "tensile_surface_stress_averaged_over_directions_N_per_m": 4.0, "outer_atoms_move_out_from_slab_middle_A": {"Pt": -0.25}}, "measured": ["The measured work function is 5.65 eV, by photoelectric or contact-potential measurements, on a polycrystal (quoted by Nedrygailov et al., Scientific Reports, 2019).", "The measured work function is 5.75 ± 0.13 eV, on the (100) face (quoted by Patra et al., arXiv:1702.08515, 2017).", "The measured work function is 5.53 ± 0.13 eV, on the (110) face (quoted by Patra et al., arXiv:1702.08515, 2017).", "The measured work function is 5.91 eV, on the (111) face (quoted by Patra et al., arXiv:1702.08515, 2017).", "The measured work function is 5.12 eV, on the (331) face, on a single crystal (quoted by Tran et al., arXiv:1902.07811, 2019).", "The measured mean surface energy is 2.49 J/m², by extrapolating the liquid's surface tension to 0 K (quoted by Dannenberg et al., arXiv:0909.0420, 2009).", "A measured value depends on the face, and on how clean and flat the surface was.", "Measured on Pt (Fm-3m): mean surface energy 2.28 J/m² (polycrystal).", "Measured on Pt (Fm-3m): mean surface energy 2.28 J/m² (at the melting point).", "Measured: work function 5.4 eV ((110) face).", "Measured: work function 5.53 eV (single crystal, (110) face, recommended from several methods)."], "ground_state": {"method": "r²SCAN", "program": "dft", "energy_above_hull_meV_per_atom": 0, "magnetic_order": "none"}, "notes_on_the_results": {"notes": ["Another cut of this face gives 2.11 J/m².", "The remaining notes are on the crystal's structure and ground state.", "Learned potentials relaxed some other structures of this formula and put them higher, and DFT didn't calculate them, so one may still be lower."]}, "run_times": {"this_property": ["The learned potential PET-OMat, screening and relaxations of candidate slabs, 3 runs (at most 112 atoms): from 16 s (1 face) to 44 s (7 faces) on 16 vCPUs, summing to 80 s.", "r²SCAN relaxation in a fixed cell, 2 runs (169 k-points, cell with vacuum): 31 s (7 atoms, 4 steps) and 81 s (8 atoms, 5 steps) on 4 vCPUs (Intel Xeon).", "r²SCAN relaxation in a fixed cell, 2 runs (cell with vacuum): 66 s (11 atoms, 130 k-points, 4 steps) and 2.7 min (22 atoms, 65 k-points, 5 steps) on 16 vCPUs (Intel Xeon).", "r²SCAN single point, 6 runs: from 6 s (1 atom, 11,600 k-points) to 76 s (11 atoms, 280 k-points, cell with vacuum) on 4 vCPUs, summing to 2.5 min.", "r²SCAN single point, 2 runs: 33 s (2 atoms, 6,580 k-points) and 43 s (22 atoms, 140 k-points, cell with vacuum) on 16 vCPUs.", "Together these used 2.0 vCPU-hours.", "These runs were for 4 cuts of its faces together."]}}